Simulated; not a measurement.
{"formula": "Na2PdO2", "space_group": "Immm", "property": "point defect", "of": {"defect": "interstitial Na"}, "method": {"name": "r²SCAN supercell at one k-point, searched from several starting structures in PBEsol, corrected for its size, and set against HSE06's band edges", "program": "VASP 6.6.1, with our DFT code for the band edges and the permittivity, and pydefect 0.10.1 for the correction"}, "notes": ["Charges from +1 to −1 were calculated, in a supercell of 60 atoms whose images lie 9.5 Å apart. There, at one mean-value k-point, away from Γ, VASP relaxed six defect structures with PBEsol, and then, with r²SCAN, the best at each charge that the defect held. A relaxation stops, often at its first step in the second functional, once it is predicted to gain under 4 meV more in the first or 8 meV in the second, and that gain is counted. One that runs out of steps may have up to 50 meV left. The size correction (after Kumagai and Oba) uses a static permittivity of 5.4 to 10.6 by axis.", "O₂ is taken as no richer than at 1000 K and 1 bar, and all else is at 0 K.", "Only its likeliest places were calculated, so a lower one may have been missed. Only the nearest neighbours are listed, so longer bonds may be left out. In such a compound of Pd, HSE06's gap may be too wide as well as too narrow, and the levels' depths err with it. The edges' error also passes into the formation energies of charged states, and of those with a shallow or localised carrier.", "The remaining notes are on the crystal's structure and ground state.", "In our tests on compounds of Rh, Ir, Pd, Pt or Au with oxygen or a halogen, the gap in r²SCAN was typically 30 to 50% narrower than HSE06's, which may itself be too wide."], "structure": {"cell": {"a": 3.071, "b": 4.549, "c": 9.63}, "sites": [["Na", "4i", 0, 0, 0.3201], ["Pd", "2a", 0, 0, 0], ["O", "4j", 0.5, 0, 0.14]], "relaxed_in": "r²SCAN", "starting_structure": "a calculated one, made by putting other elements into a structure from the Materials Project or the Crystallography Open Database and relaxing it with the learned potential PET-OMat"}, "values": {"host_band_gap_eV": 3.11, "stable_charges": [1, 0], "further_charges_may_be_stable": true, "transition_levels": [{"charges": "+1/0", "above_valence_band_eV": 2.14, "below_conduction_band_eV": 0.97, "kind": "electron localised at the defect"}], "formation_energy_with_fermi_level_at_valence_band_top_eV": {"+1": 0.66, "0": 2.8}, "formation_energy_with_fermi_level_in_mid_gap_eV": 2.21, "growth_for_these_energies": {"favours_the_defect": "most", "chemical_potentials_from_elements_at_0_K_eV": {"Na": -0.98}, "in_equilibrium_with": ["elemental Pd", "solid Na₂O from the Materials Project"]}, "opposite_growth": {"chemical_potentials_from_elements_at_0_K_eV": {"Na": -1.74}, "in_equilibrium_with": ["solid Na₂PdO₃ (structure by analogy)", "solid Na₂Pd₃O₄ from the Materials Project"], "adds_to_formation_energy_eV": 0.76}, "unpaired_electrons": {"+1": 0, "0": 1}, "capture_of_a_carrier": {"charge_before": 0, "captures": "hole", "zero_phonon_line_eV": 2.14, "relaxation_energy_eV": 0.89, "mean_phonon_energy_meV": 55, "huang_rhys_factor": 16.2, "classical_barrier_to_nonradiative_capture_eV": 0.44, "emission_peak_if_radiative_eV": 1.25, "emission_width_at_300_K_eV": 0.59}}, "ground_state": {"method": "r²SCAN", "program": "our DFT code", "energy_above_hull_meV_per_atom": 0, "magnetic_order": "none"}, "notes_on_the_results": {"notes": ["Aligned by the mean electrostatic potential, HSE06's valence-band top lies 0.90 eV below r²SCAN's, and its conduction-band bottom 0.65 eV above r²SCAN's, whose gap is 1.56 eV with the supercell's settings. Unless it is said below, a deep level stays put while those edges move, so its depth changes by that edge's shift.", "At the level (+1/0) the electron is localised on a single Pd (one with 4 O neighbours). Its energy is taken from the orbital that it fills, in the distorted cell with that orbital empty, since r²SCAN would spread it out, and moves with the conduction-band bottom from r²SCAN to HSE06. It isn't known whether the defect can turn negative, since no starting structure put a second electron into the first one's distortion.", "At a charge of +1, it has 3 O at 2.13 to 2.58 Å and 2 Na at 2.35 Å, and 2 Na atoms have moved 0.8 to 0.9 Å away from it. At a charge of 0 the defect has the localised electron. 57% of its orbital is on one Pd, with 37% in all on four O nearby. The Pd's 4 bonds to O, of 2.04 Å, lengthen by between 0.12 and 0.17 Å.", "From its element at 0 K, whatever else that would form, it costs 0.98 eV less.", "At a charge of 0 the defect can capture a hole from the valence-band top, which frees 2.14 eV. The atoms then move, by 2.3 amu^½ Å in mass-weighted distance, and give 0.89 eV to phonons, so the emission peaks at 1.25 eV. Of that relaxation, 0.21 eV is the correction for the cell's size, mostly for the ions' polarisation beyond it. The motion and its forces are only those within the cell. By the forces that set off that motion, the phonons' mean energy is 55 meV, and so the Huang–Rhys factor is 16. That makes the band 0.52 eV wide at half its height in the cold, and 0.59 eV at 300 K. The two states' parabolas cross 0.44 eV up, which is the classical barrier to capture without light. Any error in HSE06's gap passes into these energies. Stiff modes rule the phonons' mean energy, so the Huang–Rhys factor is a lower bound. In our tests in GaN, this method's emission peaks were 0.15 to 0.9 eV too low.", "By this method an electron also traps itself in the perfect crystal, by 0.49 eV, so no more than the rest of its depth binds it to the defect."], "on_the_method": {"known_error": "This sort of defect wasn't checked systematically, but donors' levels deeper than 0.1 eV were 0.4 eV from measured ones on average, and anion vacancies' 0.6 eV; formation energies were 0.5 eV off for Schottky and Frenkel pairs, nearly all in halides, and a like calculation of neutral oxygen vacancies was 0.8 eV off."}}, "run_times": {"this_property": ["Our DFT code, r²SCAN single point (5 atoms, 135 k-points): 7 s on 4 vCPUs (Intel Xeon).", "Our DFT code, HSE06 single point with band energies (5 atoms, 135 k-points, bands at 7 k-points): 34 s on 16 vCPUs (Intel Xeon).", "Our DFT code, r²SCAN single point with band energies (5 atoms, 384 k-points, bands at 4 k-points): 8 s on 4 vCPUs (Intel Xeon).", "Our DFT code, r²SCAN DFPT Γ-point phonons, permittivity and Born charges with their ground state (5 atoms, 240 k-points, further k-points of its own for the field's response): 12 s on 16 vCPUs (Intel Xeon).", "pydefect, finite-size charge corrections, 10 runs: 2 to 4 s each on 4 vCPUs (AMD EPYC), summing to 24 s.", "Its runs, timed or not, include those on the perfect crystal, and any on an element, but not those behind its hull of competing phases."]}}